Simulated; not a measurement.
{"formula": "C15H13Cl3LuN3O", "space_group": "P-1", "property": "relaxed structure and formation energy", "method": {"name": "r²SCAN+rVV10", "program": "dft", "known_error": "On molecular and organic crystals with hydrogen in our tests, none with a Hubbard U, it put 14 formation energies 0.1 eV per atom below their measured enthalpies, and made volumes 5% too small, on average. Its competing phases and elements may have used any of our builds. Put on one zero, their energies agreed within 0.13 meV per atom in nine of ten, but about one magnetic run in fifty ended in another state."}, "notes": ["The hull is built from a list of measured and predicted phases of these elements, in the same method. Most of those were relaxed by a learned potential and then loosely by DFT, which in a few left the potential's cell as it was.", "The formation energy leaves out zero-point energy, which matters with so much hydrogen.", "The cohesive energy is relative to free atoms, and not to free molecules.", "An organic compound can lie far above the hull and still keep, since its bonds change only over high barriers.", "The groups are judged by their atoms' distances, and leave out bonds to metals.", "A label such as N1 counts that element's sites, in the structure's order.", "Our list of phases has no other structure of this formula, so none was compared.", "In a crystal of molecules, the gap in r²SCAN+rVV10 was typically 35 to 45% narrower than by G₀W₀ in our tests."], "structure": {"cell": {"a": 7.339, "b": 9.908, "c": 12.039, "alpha": 70.16, "beta": 83.58, "gamma": 73.43}, "sites": [["N", "2i", 0.0187, 0.2971, 0.3985], ["N", "2i", 0.139, 0.4313, 0.1824], ["N", "2i", 0.395, 0.2474, 0.0847], ["H", "2i", 0.002, 0.8946, 0.4679], ["H", "2i", 0.0114, 0.1438, 0.9709], ["H", "2i", 0.1173, 0.2536, 0.7652], ["H", "2i", 0.1889, 0.6932, 0.9234], ["H", "2i", 0.3603, 0.9171, 0.5093], ["H", "2i", 0.2446, 0.3551, 0.6211], ["H", "2i", 0.2482, 0.7715, 0.354], ["H", "2i", 0.3122, 0.0532, 0.5514], ["H", "2i", 0.3151, 0.5504, 0.84], ["H", "2i", 0.3417, 0.8915, 0.1192], ["H", "2i", 0.3685, 0.489, 0.4312], ["H", "2i", 0.4307, 0.959, 0.9052], ["H", "2i", 0.4759, 0.6281, 0.2488], ["Lu", "2i", 0.2804, 0.1721, 0.2918], ["C", "2i", 0.0241, 0.5208, 0.2388], ["C", "2i", 0.0304, 0.737, 0.0728], ["C", "2i", 0.0287, 0.3247, 0.8125], ["C", "2i", 0.0505, 0.5536, 0.645], ["C", "2i", 0.0562, 0.7751, 0.4998], ["C", "2i", 0.1435, 0.6449, 0.0132], ["C", "2i", 0.1903, 0.4747, 0.5854], ["C", "2i", 0.1954, 0.7043, 0.4354], ["C", "2i", 0.1985, 0.4922, 0.0716], ["C", "2i", 0.2622, 0.5509, 0.4785], ["C", "2i", 0.3254, 0.3891, 0.0149], ["C", "2i", 0.371, 0.4365, 0.8949], ["C", "2i", 0.4372, 0.8093, 0.084], ["C", "2i", 0.4872, 0.8479, 0.965], ["C", "2i", 0.4895, 0.3359, 0.8447], ["O", "2i", 0.2925, 0.0225, 0.485], ["Cl", "2i", 0.0486, 0.0679, 0.2282], ["Cl", "2i", 0.4403, 0.075, 0.6945], ["Cl", "2i", 0.4841, 0.7114, 0.655]], "relaxed_in": "r²SCAN+rVV10", "before_relaxation": {"source": "a measured one from the Crystallography Open Database", "space_group": "P-1", "cell": {"a": 7.559, "b": 10, "c": 12.081, "alpha": 69.95, "beta": 82.99, "gamma": 72.34}, "sites": [["N", "2i", 0.0174, 0.298, 0.3958], ["N", "2i", 0.1399, 0.4314, 0.181], ["N", "2i", 0.3952, 0.2492, 0.0845], ["H", "2i", 0.01, 0.8849, 0.469], ["H", "2i", 0.0117, 0.1588, 0.9659], ["H", "2i", 0.1162, 0.2632, 0.7741], ["H", "2i", 0.1879, 0.6884, 0.9345], ["H", "2i", 0.2192, 0.9667, 0.5009], ["H", "2i", 0.2348, 0.3678, 0.6182], ["H", "2i", 0.2453, 0.7575, 0.3669], ["H", "2i", 0.266, 0.0777, 0.534], ["H", "2i", 0.3241, 0.5386, 0.8465], ["H", "2i", 0.3536, 0.8798, 0.1158], ["H", "2i", 0.3578, 0.4989, 0.4416], ["H", "2i", 0.4359, 0.9531, 0.9155], ["H", "2i", 0.4736, 0.634, 0.2348], ["Lu", "2i", 0.2819, 0.1724, 0.2916], ["C", "2i", 0.0213, 0.5222, 0.2402], ["C", "2i", 0.0269, 0.7368, 0.0716], ["C", "2i", 0.0351, 0.3252, 0.8145], ["C", "2i", 0.0494, 0.5485, 0.6486], ["C", "2i", 0.0556, 0.7799, 0.4993], ["C", "2i", 0.1455, 0.6461, 0.0124], ["C", "2i", 0.1892, 0.4728, 0.5879], ["C", "2i", 0.1954, 0.7042, 0.4387], ["C", "2i", 0.202, 0.4934, 0.0671], ["C", "2i", 0.2622, 0.5507, 0.483], ["C", "2i", 0.3239, 0.3952, 0.0138], ["C", "2i", 0.3728, 0.4388, 0.8948], ["C", "2i", 0.4358, 0.8097, 0.0828], ["C", "2i", 0.4847, 0.8533, 0.9638], ["C", "2i", 0.493, 0.3363, 0.8465], ["O", "2i", 0.2973, 0.0226, 0.4862], ["Cl", "2i", 0.0587, 0.0692, 0.2293], ["Cl", "2i", 0.4435, 0.0733, 0.6954], ["Cl", "2i", 0.4946, 0.7109, 0.6554]]}}, "values": {"formation_energy_eV_per_atom": -0.389, "energy_above_hull_meV_per_atom": 193, "cohesive_energy_eV_per_atom": 5.16, "band_gap_eV": 2.75, "gap_is_direct": false, "least_direct_gap_eV": 2.81, "density_g_per_cm3": 2.24, "volume_Å3_per_atom": 10.96, "magnetic_order": "none", "covalent_groups_of_non_metals_per_formula_unit": {"C15H11N3": 1, "H2O": 1}, "dimensions_of_bonding": 0, "is_polar": false, "nearest_neighbours_Å": {"H–O": 0.98, "H–C": 1.08, "N–C": 1.34, "H–Cl": 2.15, "Lu–O": 2.29, "Lu–Cl": 2.53}, "neighbours": {"N1, N2 and N3": "2 C at 1.34 to 1.35 Å (118 to 119° apart) and 1 Lu at 2.43 to 2.47 Å", "H1, H2, H3, H4, H6, H7, H9, H10, H11, H12 and H13": "1 C at 1.08 Å", "H5 and H8": "1 O at 0.98 Å, facing 1 Cl at 2.15 to 2.22 Å (O–H···Cl 148 to 162°)", "Lu": "1 O at 2.29 Å, 3 N (1 at 2.43, 1 at 2.46 and 1 at 2.47 Å) and 3 Cl (1 at 2.53, 1 at 2.57 and 1 at 2.68 Å) [LuON₃Cl₃ pentagonal bipyramid]", "C1, C4, C9 and C11": "1 N at 1.35 Å and 2 C at 1.39 to 1.47 Å", "C2, C3, C6, C7, C8, C10, C12, C13 and C15": "1 H at 1.08 Å and 2 C at 1.38 to 1.40 Å (C–C–C 118 to 119°)", "C5 and C14": "1 H at 1.08 Å, 1 N at 1.34 Å and 1 C at 1.39 Å (N–C–C 123 to 124°)", "O": "2 H at 0.98 Å (103° apart) and 1 Lu at 2.29 Å", "Cl1": "1 Lu at 2.53 Å", "Cl2 and Cl3": "1 H at 2.15 to 2.22 Å (bonded to another atom) and 1 Lu at 2.57 to 2.68 Å"}, "lowest_mixture_of_other_formulas": [{"formula": "NH4Cl", "space_group": "P-43m", "share_of_atoms": 0.417, "formation_energy_eV_per_atom": -0.706, "structure_is_from": "the Materials Project"}, {"formula": "C", "share_of_atoms": 0.389}, {"formula": "CH4", "space_group": "I-43m", "share_of_atoms": 0.104, "formation_energy_eV_per_atom": -0.258, "structure_is_from": "the Materials Project"}, {"formula": "Lu2O2(CN2)", "space_group": "P-3m1", "share_of_atoms": 0.049, "formation_energy_eV_per_atom": -2.414, "structure_is_by_analogy": true}, {"formula": "LuOCl", "space_group": "R-3m", "share_of_atoms": 0.042, "formation_energy_eV_per_atom": -3.455, "structure_is_by_analogy": true}], "energy_above_that_mixture_meV_per_atom": 193}, "measured": ["The calculation began from the structure of COD 7046071 (Curnock et al., Dalton transactions, 2018, doi:10.1039/c8dt00480c)."], "notes_on_the_results": {"notes": ["DFT reaches this structure both by itself and after a learned potential has taken the relaxation's first steps. No distortion of lower symmetry was looked for, except any that an order of spins or orbitals brings, so the crystal may be unstable against one.", "The strongest bonds, judged by their lengths, form separate LuC₁₅ON₃H₁₃Cl₃ groups, and the shortest contact between those is H–Cl at 2.15 Å. Between atoms other than H it is O–O at 2.99 Å.", "The formation energy is relative to N₂ molecules, H₂ molecules, hcp Lu (ferromagnetic in r²SCAN+rVV10, unlike the real metal; the moments lower that metal by about 25 meV per Lu atom), graphite, O₂ molecules and Cl₂ molecules.", "No moments survive from a start with parallel spins.", "The band gap is indirect, from the zone-boundary point k = (0.5, 0.5, 0) to the zone-boundary point k = (0, 0.5, 0). The least direct gap lies at a point near k = (0.08, 0.25, −0.13). Here k is in the reciprocal axes of the conventional cell."]}, "run_times": {"relaxation_and_ground_state": ["The learned potential PET-MAD, first guess at the structure, which DFT may not use (72 atoms): 50 s on 4 vCPUs (AMD EPYC).", "r²SCAN+rVV10 single point, 2 runs (72 atoms, 18 k-points, spin-polarised): 15 to 24 s each on 16 vCPUs (AMD EPYC).", "r²SCAN+rVV10 relaxation, 4 runs (72 atoms): from 12 s (18 k-points, 2 steps) to 81 s (18 k-points, 12 steps) on 16 vCPUs, summing to 2.4 min.", "r²SCAN+rVV10 single point with band energies, 2 runs (72 atoms, 18 k-points): 22 s (bands at 37 k-points) and 49 s (bands at 69 k-points) on 16 vCPUs (Intel Xeon).", "Together these used 70 vCPU-minutes."]}}